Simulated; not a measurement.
{"step": "AlFI* → AlF* + I*", "face": "D0₂₃-ZrAl₃(110)", "about": "Part of a network of reactions for the thermal atomic layer deposition of ZrAl3 on itself. The slab was cut from the crystal at rev-vdW-DF2's lattice (a = 4.007, c = 17.296 Å), and is 8.6 Å thick, with its lowest 57% of atoms held and Al outermost. In rev-vdW-DF2 it had the lowest surface energy of 26 endings of 5 low-index faces that aren't polar, each in its smallest cell, at chemical potentials midway between those of the film's equilibria with its two neighbouring solids. In rev-vdW-DF2's tests of this slab with Cl, CO and an adatom, a finer k-mesh than the energies' moved an energy of adsorption by up to 0.03 eV (1.9%), a wider cell (where the site was the same) by 0.01 eV (0.7%), and more held layers by 0.05 eV (3.6%), where the percentages are of those energies' mean size. The film is taken to be this form of the crystal, though it may grow in another, or be amorphous.", "method": "Plane-wave PAW DFT in our DFT code. rev-vdW-DF2 made the structures and vibrations, from starts that learned potentials proposed, and r²SCAN+rVV10, optB88-vdW and RPBE are single points on those structures. optB88-vdW is close kin to rev-vdW-DF2, so their agreement shows little, and RPBE has no dispersion, so it binds large fragments too weakly. A star marks what is adsorbed. Each fragment is alone in its cell on a clean face, where a film that grows is crowded and rough. Energies are electronic, with no zero-point energy unless they say so. The slab is Al66Zr18, with its lowest 48 atoms held, in a cell of 1.47 nm² by 25 Å, with a dipole correction. Its k-mesh is 2×2 shifted for structures and 3×3 shifted for energies, which are extrapolated from a Gaussian smearing of 0.2 eV. Each energy had a search for lower electronic states. rev-vdW-DF2's also tested for a magnet, and the other methods have spin only where it found one. Wavenumbers are with the slab held still, so by the reduced mass the stretch of a bond to one of its atoms is too low, by up to about half where that atom is much the lighter. Reactants and products are each at their lowest found, and apart, from runs that aren't among those timed here. Atoms count as bonded within 1.22 times the sum of their covalent radii plus 0.1 Å, and hollows of different stacking aren't told apart.", "search": "The learned potential PET-MAD began 18 scans and 40 guesses with the bonds half made, and refined the lowest, which it also tried at 24 other places. Another learned potential climbed from 32 copies of the lowest tops. DFT tried 2 of the lowest paths, and a lower one may exist. Moves between sites and conformers are taken to be faster than the step. One calculator jumped between all these structures, which is the likely cause of any warning on its trajectory's energy.", "known_errors": ["Against 15 barriers of small molecules on Ru, Rh, Ir and NiAl, derived from measurements (three are those of functionals that match molecular beams, one of them RPBE), the mean absolute error was 0.41 eV (46% of the mean size) in rev-vdW-DF2, 0.50 (55%) in r²SCAN+rVV10, 0.35 (39%) in optB88-vdW and 0.16 (18%) in RPBE. On average rev-vdW-DF2 put the 7 from the gas 0.56 eV (77%) too low, the 5 splittings on the surface 0.29 eV (31%) too low and the 3 recombinations 0.28 eV (22%) too high. In rev-vdW-DF2, 29 differences between them of over 0.2 eV (0.87 on average) were 58% off, and 86% had the right sign. So rev-vdW-DF2 missed our pass mark (0.2 eV and 25%, with differences under 50% off and 85% right in sign). RPBE met it. Trends between faces are barely tested. No measured case had a halogen, a precursor or a large ligand, or was on Mo or a silicide.", "In all 26 whole reactions that were checked against tabulated enthalpies (of metal halides, carbonyls and RuO₄), all four methods put the way from the gaseous precursor to the film too far uphill, by a mean 1.6 to 1.9 eV a molecule (47% to 57% of the mean size). Their spread doesn't show this error, and how it's shared among the steps is unknown.", "A random 162 steps were searched again on PET-MAD alone, about three times as hard and from another seed. In rev-vdW-DF2 its top was over 0.1 eV lower (about 14% of a typical barrier) in 24, and that much higher in 11. Only 10 of the lower ones were converged saddles that lead to the products, and those were at most 0.5 eV lower.", "As a test of the program alone, VASP made r²SCAN+rVV10 single points on the same structures for 1099 steps of smaller fragments without spin. Its barriers differed from our DFT code's by a mean 0.004 eV (0.6% of their mean size), and by at most 0.03."], "outcome": "The top is a saddle that was converged on DFT's forces, with a negative curvature along its mode. DFT relaxations from its two sides gave the structures before and after it. Those could stop at 0.05 eV/Å, so either may be a shelf and no true minimum.", "top_above_the_reactants_eV": {"rev-vdW-DF2": 0.14, "r²SCAN+rVV10": 0.17, "optB88-vdW": 0.18, "RPBE": 0.14, "range": "0.04 eV, 25% of their mean size (0.04 eV without RPBE)"}, "reaction_energy_eV": {"rev-vdW-DF2": 0.09, "r²SCAN+rVV10": 0.04, "optB88-vdW": 0.13, "RPBE": 0.01, "range": "0.12 eV, of values near zero (0.09 eV without RPBE)", "signs": "too near zero to tell"}, "rates": {"about": "By transition-state theory, at kT/h over the highest in free energy of the top and the two sides, with no tunnelling, diffusion or count of equivalent paths. Where two fragments meet, a constant is per site, and is to be multiplied by both coverages. The adsorbate's atoms vibrate harmonically on a rigid slab, with imaginary modes and those under 50 cm⁻¹ raised to that, which understates the entropy of what is loosely bound.", "°C": [200, 300, 400], "forward": {"rev-vdW-DF2_zero_point_change_to_the_top_eV": -0.01, "rev-vdW-DF2_prefactor_over_the_top_at_300_°C_per_s": "7.0e+12", "log10_rate_constant_per_s": {"rev-vdW-DF2": [11.4, 11.7, 11.9], "r²SCAN+rVV10": [11.1, 11.4, 11.6], "optB88-vdW": [11.0, 11.4, 11.6], "RPBE": [11.5, 11.7, 11.9], "range": [0.5, 0.3, 0.3], "range_without_RPBE": [0.4, 0.3, 0.3]}}, "backward": {"rev-vdW-DF2_zero_point_change_to_the_top_eV": 0.0, "rev-vdW-DF2_prefactor_over_the_top_at_300_°C_per_s": "1.4e+12", "log10_rate_constant_per_s": {"rev-vdW-DF2": [11.6, 11.7, 11.8], "r²SCAN+rVV10": [10.7, 11.0, 11.2], "optB88-vdW": [11.6, 11.7, 11.8], "RPBE": [10.8, 11.0, 11.2], "range": [0.9, 0.7, 0.6], "range_without_RPBE": [0.9, 0.7, 0.6]}}}, "in_rev-vdW-DF2": {"apart": {"AlFI*": "Al to 4 Al and 1 Zr; F to 1 Al", "AlF*": "Al to 5 Al", "I*": "I to 2 Al"}, "along_the_path": {"before": {"eV_against_the_top_on_the_structures_mesh": -0.04, "parting_Al1–I3_Å": 2.73, "bonded": "Al to 4 Al and 1 Zr; I to 1 Al"}, "top": {"eV_against_the_top_on_the_structures_mesh": 0.0, "parting_Al1–I3_Å": 2.99, "bonded": "Al to 4 Al and 1 Zr; I to 1 Al"}, "after": {"eV_against_the_top_on_the_structures_mesh": -0.08, "parting_Al1–I3_Å": 3.87, "bonded": "Al to 4 Al and 1 Zr; I to 2 Al"}}, "at_the_top": {"bonds_to_the_slab_Å": {"Al1–Zr(s)": [2.71], "Al1–Al(s)": [2.85, 2.9, 3.09, 3.15], "I3–Al(s)": [2.75]}, "own_bonds_Å": {"Al1–F2": 1.67, "Al1–I3": 2.99}, "bader_charge_e": -0.72, "bader_charges_e": {"Al1": 0.85, "F2": -0.89, "I3": -0.68}, "work_function_eV": {"clean": 4.21, "with_it": 4.57}, "d_band_centre_of_the_bonded_atoms_when_clean_eV": 1.24, "largest_move_of_a_slab_atom_Å": 0.12, "wavenumbers_cm-1": "26i 33 58 88 109 127 174 206 779", "structure_Å": "Al1 0.00 0.00 1.24; F2 -0.78 -0.08 2.72; I3 2.69 0.26 2.52; Zr(s) -0.06 -0.27 -1.46; Al(s) 2.43 -0.81 0.00; Al(s) 0.45 -2.80 0.02; Al(s) -2.72 0.27 -0.33; Al(s) -0.66 2.38 -0.29"}}, "run_times": ["a search for a fragment's poses with the learned potential PET-MAD (87 atoms): 559 s on 16 vCPUs (AMD EPYC).", "a search for a step's saddles with the learned potential PET-MAD (87 atoms): 1,002 s on 16 vCPUs (AMD EPYC).", "rev-vdW-DF2 search for a saddle and its ends in our DFT code, with the learned potential PET-MAD choosing the steps (87 atoms): 513 s on 16 vCPUs (Intel Xeon).", "rev-vdW-DF2 relaxation of a slab in our DFT code (84 atoms): 34 s on 16 vCPUs (Intel Xeon).", "rev-vdW-DF2 single point on a slab in our DFT code, with a search for lower electronic states, 3 runs (84 to 87 atoms): 63 to 539 s each on 16 vCPUs (AMD EPYC, Intel Xeon).", "r²SCAN+rVV10 single point on a slab in our DFT code, with a search for lower electronic states, 2 runs (84 to 87 atoms): 99 to 325 s each on 16 vCPUs (AMD EPYC, Intel Xeon).", "optB88-vdW single point on a slab in our DFT code, with a search for lower electronic states, 2 runs (84 to 87 atoms): 38 to 56 s each on 16 vCPUs (AMD EPYC).", "RPBE single point on a slab in our DFT code, with a search for lower electronic states, 2 runs (84 to 87 atoms): 31 to 36 s each on 16 vCPUs (AMD EPYC).", "searches for saddles and their ends with a learned potential, and not DFT (87 atoms): 32 s on one shared H100.", "rev-vdW-DF2 force constants of an adsorbate by finite differences in our DFT code (87 atoms): 551 s on 16 vCPUs (Intel Xeon)."]}